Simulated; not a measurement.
{"formula": "K3Na(SeO4)2", "space_group": "C2/c", "property": "spin–orbit splittings at the band edges", "method": {"name": "r²SCAN with spin–orbit coupling", "program": "dft", "known_error": "In our tests on 11 semiconductors with no atom heavier than tellurium, r²SCAN's split-off energies were typically 5% under the measured ones (in Carrier and Wei, arXiv:cond-mat/0403409), while its gaps are usually too narrow, and its spin splittings have had only one test against measurement (Sakano et al., arXiv:1205.3005)."}, "notes": ["The bands, and so the gap, were made self-consistent with spin–orbit coupling, with no atom moved.", "The crystal has an inversion, which with time reversal keeps every level twofold, so no band's spins are split.", "The remaining notes are on the crystal's structure and ground state.", "The gap in r²SCAN is typically 20 to 30% too narrow, by our tests."], "structure": {"cell": {"a": 10.098, "b": 5.859, "c": 15.001, "beta": 89.83}, "sites": [["K", "4e", 0, 0.0499, 0.25], ["K", "8f", 0.1714, 0.4793, 0.587], ["Na", "4a", 0, 0, 0], ["Se", "8f", 0.1633, 0.4853, 0.8636], ["O", "8f", 0.0837, 0.2452, 0.8845], ["O", "8f", 0.0853, 0.3046, 0.4158], ["O", "8f", 0.1708, 0.4567, 0.2574], ["O", "8f", 0.1865, 0.0327, 0.0933]], "relaxed_in": "r²SCAN", "starting_structure": "a measured one from the Crystallography Open Database"}, "values": {"r²SCAN_gap_without_the_coupling_eV": 4.7, "r²SCAN_gap_with_the_coupling_eV": 4.7, "valence_top_at": "Γ", "conduction_bottom_at": "Γ", "valence_spin_splitting_meV": 0, "valence_spin_splitting_coefficient_α_eV_Å": 0, "conduction_spin_splitting_meV": 0, "conduction_spin_splitting_coefficient_α_eV_Å": 0}, "ground_state": {"method": "r²SCAN", "program": "dft", "energy_above_hull_meV_per_atom": 0, "magnetic_order": "none"}, "notes_on_the_results": {"notes": ["Without the coupling, neither edge is a threefold level that lies clear of the other bands, so no split-off energy is given."]}, "run_times": {"this_property": ["r²SCAN+SOC single point with band energies (28 atoms, 24 k-points, with a search for the band edges over many further k-points): 23 s on 16 vCPUs (AMD EPYC)."]}}